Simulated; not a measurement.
{"material": "amorphous SiO₂/largely crystalline HfO₂ with an oxide layer of Ac, at 3.6×10¹⁴ cations/cm²", "family": "thinner and thicker dipole layers between amorphous silica and largely crystalline hafnia", "design": {"dopant": "Ac", "codopant": null, "share": 50, "cations": 4}, "added_cations_1e14_per_cm2": {"Ac": 3.63}, "method": "Learned potentials made this structure. NEP89 quenched the two films, and PET-MAD relaxed them, and then, with every mass set to 25 u, melted the middle of the stack at 5000 K, held it at 3200 K for 4.5 ps, cooled it to 1400 K in 9 ps and then to 100 K, and relaxed it. r²SCAN at 500 eV (PAW, Γ point, dipole correction) then relaxed it for up to 12 steps, towards 0.12 eV/Å. Atoms tagged 0 stayed where the potentials put them, and those tagged 2 moved as one body. The undoped stacks' and crystalline oxides' values were calculated beforehand in the DFT code, with the same PAW files. A threshold shift is the vacuum step of a blank, which is the same stack with a layer of HfO₂, less this stack's. The blank's layer has as many cations as this one. What HSE06 adds to the blank is taken from a blank with eight. No cell was tested for whether bonds still join the silica to the hafnia.", "check_against_measurements": "At this dose the method failed its check. With La, Al and Y, mean shifts from the blank were 0.165 V off, where predicting no shift gives 0.166, though the three came out in the measured order. From the stack with no layer, which wasn't the check's zero, they were 0.05 V off. The measured values were interpolated or scaled from other doses, and the other elements and quantities are unchecked at this one. No measured shift was compared for Ac.", "limits": "There is no silicon channel, gate metal or fixed charge, and the layer was put at the interface by hand. The potentials have no explicit long-range electrostatics. PET-MAD's energies favour large dipoles more than r²SCAN's do, so it probably exaggerates differences between layers. The slab's free faces can set its gap. The melt's height is fixed by an assumed volume for each oxide, which the added thickness mostly repeats.", "note": "This is one small glass. Its step scatters from glass to glass by 0.6 to 1.2 V, depending on the layer, so only the mean of many is a prediction. A state's shares are as the DFT code divides it among the atoms, and another division would give other shares.", "zero_of_the_shifts": "The blank only adds HfO₂ to HfO₂, which should shift nothing, yet its vacuum step lies 0.21 ± 0.05 V from that of the stack with no layer, for an unknown cause. So the zero of these shifts is unsure by about that much, and those from the blank were mostly more negative than the measured ones.", "threshold_shift_of_all_cells_V": {"mean": -0.321, "standard_error": 0.074, "cells": 128, "mean_from_the_stack_with_no_layer": -0.108}, "r2SCAN": {"vacuum_step_hafnia_less_silica_eV": -1.465, "slab_gap_eV": 4.014, "highest_filled_state_shares": {"O": 0.94, "Si": 0.03, "Hf": 0.01, "Ac": 0.01}, "lowest_empty_state_shares": {"O": 0.42, "Si": 0.0, "Hf": 0.55, "Ac": 0.03}, "threshold_shift_V": -0.49, "largest_force_left_eV_per_angstrom": 0.196, "dopants": {"Ac": {"effective_coordination_number": 6.72, "oxygen_bond_angstrom": 2.579, "share_of_its_oxygens_on_Si": 0.38, "share_of_its_oxygens_on_Hf": 0.79}}, "Si_O_Si_bridges": 43, "oxygens_on_one_Si": 10, "O_O_bonds": 0}, "structure_from_the_learned_potentials": {"cell_angstrom": [10.5, 10.5, 28.0], "elements": "O O O O O Si O Si O O O O Si O Si O Si O Si O O O O Si O Si Si Si O Si O O O Si O Si Si O Si Si O O Si O O Si O Si O O O O O O O Si Si O O O O Si O O O O O O Si O O Si O O O O Hf O Hf Hf Hf Hf O O O O O O O Hf O O O O O O Hf O Hf Hf O O O O O O Hf O O O O Hf O Hf O O O Hf O Hf O O O O Hf O O O O O Hf Hf Hf O O Hf Hf O O Hf O Hf Hf Hf Ac Ac Ac O Ac O O O O O", "tags": "1110100010101001100111111110100100011111110100100011001110100000010000101121112222212122212111212212111121221121212122222211221222121111121121121111111111", "positions_angstrom": [[4.15, 1.739, 10.334], [2.211, 7.731, 9.757], [6.204, 4.914, 11.118], [7.817, 4.798, 7.908], [0.083, 3.943, 12.032], [1.522, 1.25, 6.157], [5.402, 3.393, 7.651], [4.64, 0.647, 6.288], [5.757, 0.426, 19.214], [2.52, 8.545, 5.337], [4.037, 4.54, 9.701], [1.077, 5.396, 6.638], [4.557, 0.466, 9.41], [9.558, 6.74, 7.869], [8.636, 4.002, 6.752], [9.602, 0.823, 9.16], [1.188, 7.975, 10.994], [3.071, 0.876, 6.043], [10.462, 2.067, 8.511], [2.118, 8.043, 12.334], [2.16, 9.798, 15.575], [7.711, 6.664, 9.913], [2.009, 5.581, 13.485], [9.956, 5.269, 11.331], [10.163, 1.236, 11.664], [6.852, 0.096, 11.368], [2.926, 6.718, 12.871], [1.106, 8.886, 6.055], [8.584, 5.541, 12.189], [4.436, 5.568, 5.656], [0.708, 10.421, 5.594], [0.652, 2.806, 9.766], [4.964, 9.688, 5.655], [10.241, 6.297, 6.45], [1.336, 2.779, 5.552], [0.548, 2.103, 15.696], [4.601, 4.796, 11.188], [8.303, 9.912, 10.968], [3.657, 2.076, 11.852], [9.731, 0.049, 10.598], [4.223, 3.577, 12.192], [9.562, 4.916, 9.805], [2.011, 4.146, 6.184], [0.32, 9.326, 10.717], [1.316, 8.785, 7.681], [4.153, 4.334, 8.136], [2.053, 2.228, 11.909], [5.995, 3.208, 6.127], [0.04, 7.7, 5.672], [4.352, 5.691, 7.277], [0.289, 6.647, 11.246], [6.566, 7.126, 12.422], [7.597, 3.036, 6.021], [9.241, 5.176, 5.782], [3.188, 10.087, 9.367], [0.601, 2.546, 11.357], [7.242, 6.12, 11.404], [9.753, 3.099, 7.493], [3.916, 6.151, 11.719], [5.626, 4.54, 5.262], [3.855, 8.33, 7.576], [4.02, 8.399, 5.946], [4.667, 7.1, 5.21], [5.421, 1.825, 5.523], [1.115, 1.322, 7.702], [5.826, 10.295, 10.148], [2.792, 3.655, 7.537], [5.012, 0.698, 7.873], [2.661, 8.774, 8.598], [3.067, 4.83, 5.142], [4.028, 1.024, 12.999], [8.626, 5.834, 8.838], [7.899, 8.906, 14.766], [2.224, 0.521, 19.169], [2.286, 2.154, 22.856], [9.814, 6.685, 16.396], [6.014, 8.286, 13.919], [8.769, 3.466, 17.729], [7.536, 8.552, 22.43], [2.284, 5.966, 21.334], [0.535, 8.553, 22.432], [0.536, 3.302, 22.432], [7.536, 7.079, 21.042], [0.467, 1.198, 17.055], [0.535, 9.804, 20.847], [5.774, 5.861, 19.251], [0.536, 1.83, 21.042], [5.786, 7.407, 22.856], [0.536, 4.554, 20.849], [7.674, 4.703, 18.729], [9.283, 9.846, 22.803], [3.935, 7.257, 14.074], [7.076, 2.977, 15.387], [6.226, 7.253, 15.66], [9.284, 2.154, 22.855], [9.482, 5.728, 19.141], [4.036, 8.552, 22.433], [7.534, 1.829, 21.041], [3.985, 10.168, 18.617], [5.785, 5.966, 21.334], [4.283, 0.736, 17.024], [5.861, 3.438, 18.364], [2.835, 3.193, 17.941], [1.332, 8.469, 18.328], [2.285, 7.405, 22.858], [9.276, 9.27, 17.565], [5.784, 0.716, 21.331], [9.285, 7.405, 22.857], [4.107, 8.388, 17.623], [7.456, 5.902, 17.176], [4.033, 4.552, 20.85], [0.414, 10.203, 18.436], [7.535, 9.803, 20.846], [3.168, 8.216, 15.772], [4.033, 9.802, 20.848], [7.15, 1.551, 11.958], [2.283, 9.847, 22.806], [2.284, 0.717, 21.332], [0.536, 7.08, 21.043], [9.285, 0.717, 21.33], [5.785, 2.156, 22.856], [5.784, 4.598, 22.808], [6.926, 8.446, 18.034], [9.74, 2.099, 14.778], [7.535, 3.301, 22.432], [4.035, 1.83, 21.043], [2.156, 5.623, 19.072], [4.035, 7.078, 21.046], [7.533, 4.553, 20.849], [2.282, 4.596, 22.809], [7.616, 10.248, 18.567], [9.285, 5.966, 21.333], [5.607, 6.93, 17.53], [4.529, 2.506, 15.313], [2.005, 6.641, 16.336], [5.855, 2.2, 16.793], [4.006, 4.466, 18.715], [9.285, 4.595, 22.805], [9.328, 0.724, 19.251], [3.571, 0.734, 14.935], [5.786, 9.847, 22.805], [0.779, 6.693, 17.895], [8.236, 7.898, 16.44], [4.035, 3.301, 22.433], [0.544, 3.253, 18.711], [2.901, 4.352, 15.236], [8.866, 4.463, 15.399], [1.92, 1.967, 14.89], [7.766, 0.921, 14.168], [4.71, 9.518, 14.955], [6.343, 9.812, 12.704], [0.608, 3.713, 16.219], [4.332, 5.47, 17.012], [7.187, 0.69, 16.889]]}, "structure_after_r2SCAN": {"cell_angstrom": [10.5, 10.5, 28.0], "elements": "O O O O O Si O Si O O O O Si O Si O Si O Si O O O O Si O Si Si Si O Si O O O Si O Si Si O Si Si O O Si O O Si O Si O O O O O O O Si Si O O O O Si O O O O O O Si O O Si O O O O Hf O Hf Hf Hf Hf O O O O O O O Hf O O O O O O Hf O Hf Hf O O O O O O Hf O O O O Hf O Hf O O O Hf O Hf O O O O Hf O O O O O Hf Hf Hf O O Hf Hf O O Hf O Hf Hf Hf Ac Ac Ac O Ac O O O O O", "tags": "1110100010101001100111111110100100011111110100100011001110100000010000101121112222212122212111212212111121221121212122222211221222121111121121121111111111", "positions_angstrom": [[4.123, 1.81, 10.273], [2.228, 7.732, 9.758], [6.187, 5.083, 11.231], [7.817, 4.798, 7.908], [0.066, 3.984, 12.006], [1.522, 1.25, 6.157], [5.402, 3.393, 7.651], [4.64, 0.647, 6.288], [6.468, 0.684, 19.051], [2.52, 8.545, 5.337], [4.079, 4.618, 9.695], [1.077, 5.396, 6.638], [4.545, 0.499, 9.41], [9.558, 6.74, 7.869], [8.636, 4.002, 6.752], [9.6, 0.836, 9.15], [1.224, 8.017, 10.998], [3.071, 0.876, 6.043], [10.462, 2.067, 8.511], [2.132, 8.17, 12.338], [2.623, 10.126, 16.07], [7.716, 6.701, 9.87], [2.021, 5.744, 13.556], [9.972, 5.328, 11.306], [10.194, 1.25, 11.666], [6.928, 0.306, 11.267], [2.953, 6.877, 12.94], [1.106, 8.886, 6.055], [8.611, 5.659, 12.166], [4.436, 5.568, 5.656], [0.708, 10.421, 5.594], [0.649, 2.816, 9.759], [4.964, 9.688, 5.655], [10.241, 6.297, 6.45], [1.336, 2.779, 5.552], [1.08, 2.494, 15.479], [4.586, 4.913, 11.198], [8.321, 9.943, 10.953], [3.682, 2.139, 11.814], [9.748, 0.059, 10.572], [4.213, 3.659, 12.165], [9.576, 4.941, 9.798], [2.011, 4.146, 6.184], [0.34, 9.352, 10.69], [1.316, 8.785, 7.681], [4.153, 4.334, 8.136], [2.072, 2.264, 11.889], [5.995, 3.208, 6.127], [0.04, 7.7, 5.672], [4.352, 5.691, 7.277], [0.328, 6.686, 11.252], [6.692, 7.434, 12.302], [7.597, 3.036, 6.021], [9.241, 5.176, 5.782], [3.193, 10.09, 9.366], [0.625, 2.585, 11.351], [7.264, 6.27, 11.392], [9.753, 3.099, 7.493], [3.879, 6.248, 11.742], [5.626, 4.54, 5.262], [3.855, 8.33, 7.576], [4.02, 8.399, 5.946], [4.667, 7.1, 5.21], [5.421, 1.825, 5.523], [1.115, 1.322, 7.702], [5.816, 10.358, 10.175], [2.792, 3.655, 7.537], [5.012, 0.698, 7.873], [2.661, 8.774, 8.598], [3.067, 4.83, 5.142], [4.13, 1.072, 12.905], [8.626, 5.834, 8.838], [8.35, 9.272, 14.496], [2.881, 0.771, 18.952], [2.98, 2.372, 22.678], [10.407, 7.057, 16.228], [6.429, 8.627, 13.85], [9.37, 3.701, 17.558], [8.229, 8.77, 22.251], [2.978, 6.183, 21.155], [1.229, 8.771, 22.253], [1.229, 3.519, 22.253], [8.23, 7.296, 20.863], [0.947, 1.589, 16.806], [1.228, 10.021, 20.668], [6.43, 6.137, 19.078], [1.23, 2.048, 20.863], [6.48, 7.625, 22.677], [1.23, 4.771, 20.67], [8.294, 4.944, 18.524], [9.977, 10.064, 22.624], [4.017, 7.382, 14.095], [7.685, 3.334, 15.144], [6.844, 7.526, 15.481], [9.978, 2.372, 22.676], [10.138, 5.953, 18.977], [4.73, 8.769, 22.254], [8.228, 2.047, 20.862], [4.676, 10.461, 18.457], [6.478, 6.183, 21.155], [5.012, 1.01, 16.87], [6.491, 3.743, 18.125], [3.512, 3.515, 17.649], [1.877, 8.608, 18.187], [2.979, 7.623, 22.679], [9.914, 9.647, 17.198], [6.478, 0.934, 21.152], [9.979, 7.623, 22.678], [4.744, 8.636, 17.569], [8.11, 6.203, 17.016], [4.727, 4.769, 20.672], [1.161, 10.438, 17.95], [8.228, 10.02, 20.667], [3.542, 8.403, 15.899], [4.727, 10.019, 20.67], [7.356, 1.804, 11.566], [2.976, 10.064, 22.627], [2.978, 0.934, 21.153], [1.229, 7.298, 20.864], [9.979, 0.935, 21.152], [6.479, 2.374, 22.678], [6.478, 4.815, 22.629], [7.607, 8.786, 17.803], [10.334, 2.483, 14.487], [8.229, 3.519, 22.253], [4.729, 2.047, 20.864], [2.836, 5.866, 18.964], [4.728, 7.296, 20.867], [8.227, 4.77, 20.67], [2.976, 4.814, 22.63], [8.34, 10.591, 18.328], [9.979, 6.184, 21.154], [6.291, 7.228, 17.383], [5.172, 2.636, 15.03], [2.528, 6.732, 16.314], [6.521, 2.51, 16.546], [4.624, 4.787, 18.518], [9.978, 4.813, 22.626], [10.112, 0.925, 19.038], [4.058, 0.972, 14.921], [6.479, 10.065, 22.626], [1.28, 6.85, 17.835], [8.839, 8.262, 16.176], [4.729, 3.519, 22.254], [1.164, 3.415, 18.544], [3.511, 4.636, 15.106], [9.497, 4.845, 15.127], [2.496, 2.24, 14.784], [8.331, 1.319, 13.792], [4.952, 9.602, 14.884], [6.528, 10.256, 12.749], [1.18, 4.054, 16.044], [4.962, 5.832, 16.838], [7.848, 1.028, 16.672]]}, "run_times": ["melt and quench of 2 cells with the learned potential PET-MAD, 64 runs (154 atoms): 1,925 to 4,629 s each on 4 vCPUs (AMD EPYC, Intel Xeon).", "r²SCAN relaxation, 128 runs (154 atoms): 229 to 1,231 s each on 16 vCPUs (AMD EPYC, Intel Xeon).", "HSE06 single point, 4 runs (154 atoms): 626 to 1,275 s each on 16 vCPUs (AMD EPYC)."]}